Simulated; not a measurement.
{"formula": "ScVO3", "space_group": "Pnma", "property": "surface energy and band edges", "of": {"face": "(0 1 0)", "terminations": ["ScO, with O at 1.35 Å beneath it as cut", "O, with V at 0.57 Å beneath it as cut"]}, "method": {"name": "r²SCAN+U (U = 1 eV on V) on a slab", "program": "dft"}, "notes": ["Those differ slightly, which adds to the error of any difference between the runs, and can by itself fail a check.", "The cut breaks 22.3 Sc–O (2.11 to 2.79 Å) and 7.4 V–O (2.09 Å) bonds per nm², for the two new faces together.", "The slab's two sides differ, so its energy and stress are their means, and any pair of numbers is in the order of the terminations.", "With a U, the d or f electrons at a face may have several states, and no other was sought.", "The slab is bare and stoichiometric. A learned potential (PET-OMat) chose its cut.", "The remaining notes are on the crystal's structure and ground state.", "In our tests on oxides, the gap in r²SCAN with a U missed measured ones by 0.5 eV on average, and was about as often too wide as too narrow.", "r²SCAN+U can choose the wrong magnetic order, or give one to a crystal that really has none."], "caution": "Some of these results are doubtful; see the notes after them.", "values": {"mean_surface_energy_J_per_m2": null, "ionisation_energy_eV": null, "electron_affinity_eV": null}, "structure": {"cell": {"a": 5.336, "b": 7.692, "c": 5.035}, "sites": [["Sc", "4c", 0.0662, 0.25, 0.4787], ["V", "4a", 0, 0, 0], ["O", "4c", 0.43, 0.25, 0.6444], ["O", "8d", 0.1946, 0.5746, 0.6868]], "relaxed_in": "r²SCAN+U (U = 1 eV on V)", "starting_structure": "a calculated one from the Materials Project", "slab": {"atoms": 60, "thickness_A": 23.1, "surface_cell": {"a": 5.04, "b": 5.34, "gamma": 90.0}}}, "ground_state": {"method": "r²SCAN+U", "program": "dft", "energy_above_hull_meV_per_atom": 35, "magnetic_order": "antiferromagnetic"}, "notes_on_the_results": {"notes": ["As cut, the slab has an electric field inside, from a polar cut or from charge that passes between its sides, and it wasn't relaxed. Another termination of this face needn't have one. Such a field tilts a slab's levels, and makes its energy depend on its thickness. So its figures are unreliable, and none is given as a value."], "on_the_method": {"known_error": "None applies, since it gives no value."}}, "run_times": {"this_property": ["The learned potential PET-OMat, first guess at the structure, which DFT may not use (20 atoms): 9 s on 4 vCPUs (Intel Xeon).", "The learned potential PET-OMat, screening and relaxations of candidate slabs, 5 runs: from 96 s (at most 96 atoms, 1 face) to 6.2 min (at most 200 atoms, 3 faces) on 16 vCPUs (AMD EPYC), summing to 16 min.", "r²SCAN+U relaxation in a fixed cell, 4 runs (spin-polarised): from 33 s (20 atoms, 60 k-points, 5 steps) to 5.7 min (80 atoms, 6 k-points, cell with vacuum, 8 steps) on 16 vCPUs (AMD EPYC), summing to 9.4 min.", "r²SCAN+U single point, 3 runs (20 atoms, spin-polarised): from 30 s to 65 s (both of those: 60 k-points) on 4 vCPUs (AMD EPYC), summing to 2.2 min.", "r²SCAN+U single point, 3 runs (spin-polarised): from 37 s (40 atoms, 12 k-points, cell with vacuum) to 90 s (80 atoms, 6 k-points, cell with vacuum) on 16 vCPUs (AMD EPYC), summing to 3.2 min.", "r²SCAN+U single point (60 atoms, 16 k-points, spin-polarised, cell with vacuum): 8.2 min on 16 vCPUs (AMD EPYC).", "r²SCAN+U single point (60 atoms, 121 k-points, spin-polarised, cell with vacuum): 42 min on 32 vCPUs (AMD EPYC).", "r²SCAN+U relaxation in a fixed cell, 5 runs (spin-polarised): from 35 s (20 atoms, 60 k-points, 5 steps) to 4.2 min (80 atoms, 9 k-points, cell with vacuum, 7 steps) on 16 vCPUs (AMD EPYC), summing to 15 min.", "r²SCAN+U single point (20 atoms, 60 k-points, spin-polarised): 20 s on 4 vCPUs (AMD EPYC).", "r²SCAN+U single point, 6 runs (spin-polarised, cell with vacuum): from 42 s (60 atoms, 6 k-points) to 2.3 min (80 atoms, 12 k-points) on 16 vCPUs (AMD EPYC), summing to 8.7 min.", "r²SCAN+U single point with band energies, 2 runs (80 atoms, 12 k-points, bands at 29 k-points, spin-polarised, cell with vacuum): 4.7 to 5.0 min each on 16 vCPUs (AMD EPYC).", "HSE06 single point with band energies (20 atoms, 32 k-points, bands at 6 k-points, spin-polarised): 58 s on 16 vCPUs (AMD EPYC).", "r²SCAN+U single point with band energies (20 atoms, 32 k-points, bands at 1 k-point, spin-polarised): 33 s on 4 vCPUs (AMD EPYC).", "HSE06 single point, with its SCF unconverged, 2 runs (60 atoms, 6 k-points, spin-polarised, cell with vacuum): 8.7 to 9.1 min each on 16 vCPUs (AMD EPYC).", "HSE06 single point, 2 runs (60 atoms, 6 k-points, spin-polarised, cell with vacuum): 94 to 99 min each on 16 vCPUs (AMD EPYC).", "Together these used 98 vCPU-hours.", "These runs were for 5 cuts of its faces together."]}}